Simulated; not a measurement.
{"material": "amorphous SiO₂/largely crystalline HfO₂ with an oxide layer of 75% Ge and 25% Ta", "family": "dipole layers between amorphous silica and largely crystalline hafnia", "design": {"dopant": "Ta", "codopant": "Ge", "share": 75}, "added_cations_1e14_per_cm2": {"Ge": 5.44, "Ta": 1.81}, "method": "Learned potentials made this structure. NEP89 quenched the two films, and PET-MAD relaxed them, and then, with every mass set to 25 u, melted the middle of the stack at 5000 K, held it at 3200 K for 4.5 ps, cooled it to 1400 K in 9 ps and then to 100 K, and relaxed it. r²SCAN at 500 eV (PAW, Γ point, dipole correction) then relaxed it for up to 12 steps, towards 0.12 eV/Å. Atoms tagged 0 stayed where the potentials put them, and those tagged 2 moved as one body. The undoped stacks' and crystalline oxides' values were calculated beforehand in the DFT code, with the same PAW files. A threshold shift is the vacuum step of a blank, which is the same stack with a layer of HfO₂, less this stack's.", "check_against_measurements": "This method missed its check: for six elements, differences between mean shifts were 0.32 V off, where 0.25 was allowed and predicting no change gives 0.44. That supports a large change's direction, and not its size. The other quantities are unchecked. No measured shift was compared for Ge.", "limits": "There is no silicon channel, gate metal or fixed charge, and the layer was put at the interface by hand. The potentials have no explicit long-range electrostatics. PET-MAD's energies favour large dipoles more than r²SCAN's do, so it probably exaggerates differences between layers. The slab's free faces can set its gap. The melt's height is fixed by an assumed volume for each oxide, which the added thickness mostly repeats.", "note": "This is one small glass. Its step scatters from glass to glass by 0.6 to 1.2 V, depending on the layer, so only the mean of many is a prediction. A state's shares are as the DFT code divides it among the atoms, and another division would give other shares.", "zero_of_the_shifts": "The blank only adds HfO₂ to HfO₂, which should shift nothing, yet its vacuum step lies 0.26 ± 0.05 V from that of the stack with no layer, for an unknown cause. So the zero of these shifts is unsure by about that much, and those from the blank were mostly more negative than the measured ones. This layer's mean shift is negative from the blank and positive from the stack with no layer, so the calculation doesn't show which way it moves a threshold.", "threshold_shift_of_all_cells_V": {"mean": -0.209, "standard_error": 0.072, "cells": 126, "mean_from_the_stack_with_no_layer": 0.06}, "r2SCAN": {"vacuum_step_hafnia_less_silica_eV": -1.371, "slab_gap_eV": 4.34, "highest_filled_state_shares": {"Si": 0.0, "O": 0.95, "Hf": 0.05, "Ge": 0.0, "Ta": 0.0}, "lowest_empty_state_shares": {"Si": 0.02, "O": 0.48, "Hf": 0.12, "Ge": 0.15, "Ta": 0.23}, "threshold_shift_V": -0.002, "largest_force_left_eV_per_angstrom": 0.104, "dopants": {"Ge": {"effective_coordination_number": 4.27, "oxygen_bond_angstrom": 1.77, "share_of_its_oxygens_on_Si": 0.29, "share_of_its_oxygens_on_Hf": 0.5}, "Ta": {"effective_coordination_number": 4.73, "oxygen_bond_angstrom": 1.917, "share_of_its_oxygens_on_Si": 0.56, "share_of_its_oxygens_on_Hf": 0.0}}, "Si_O_Si_bridges": 40, "oxygens_on_one_Si": 16, "O_O_bonds": 0}, "structure_from_the_learned_potentials": {"cell_angstrom": [10.5, 10.5, 29.0], "elements": "Si Si Si O Si O Si O O O O Si Si Si Si O O Si O Si Si O O Si O Si O O Si O O Si O Si O Si Si O Si Si Si O O O O O O O O Si O O O O Si O O O O O O O O O O O O O O O O O O Hf Hf O O O O O O O O O Hf O O O O O O O O Hf O O O Hf O Hf O O Hf O Hf Hf Hf O O O Hf O O Hf Hf O O Hf O O Hf Hf O O O Hf Hf O O Hf Hf O Hf O O O O Hf Hf O O Hf O O Ge O Ta O O O O O Ge O Ge O Ge O O O Ge O Ta O O Ge O O O", "tags": "1011110001110111010111011010011010000100011100000101010010010000010101112111121121112221222121112212112211222222221122221121211112112121121212211111111111111111111111111", "positions_angstrom": [[3.507, 5.968, 10.895], [4.583, 10.281, 6.008], [3.039, 2.718, 13.486], [2.155, 5.514, 11.58], [10.334, 8.786, 11.906], [0.672, 1.746, 10.93], [7.96, 3.932, 8.394], [3.571, 0.845, 5.25], [2.392, 4.998, 7.512], [2.9, 1.418, 12.453], [6.093, 6.875, 9.626], [8.783, 5.036, 10.924], [2.43, 1.911, 5.767], [4.103, 8.633, 15.088], [4.645, 3.261, 10.241], [2.914, 0.728, 9.755], [4.439, 0.126, 7.611], [2.302, 1.663, 10.954], [9.932, 1.533, 7.266], [9.646, 1.146, 11.082], [6.888, 2.025, 12.136], [4.337, 7.03, 11.768], [4.771, 2.489, 8.789], [0.299, 7.546, 13.887], [5.936, 2.691, 11.002], [3.667, 1.329, 8.413], [3.155, 6.662, 9.509], [2.744, 3.464, 5.339], [8.448, 7.494, 6.565], [5.967, 5.995, 13.482], [4.847, 9.162, 13.75], [3.612, 7.319, 6.295], [0.928, 1.336, 16.662], [7.721, 10.218, 5.827], [0.664, 5.128, 5.646], [2.115, 6.365, 8.344], [6.062, 6.389, 8.034], [8.452, 3.832, 9.909], [2.249, 4.91, 5.887], [8.604, 1.15, 8.12], [9.87, 1.815, 5.663], [4.693, 4.869, 10.514], [10.446, 8.419, 10.327], [8.87, 6.413, 10.067], [9.361, 3.34, 5.325], [0.924, 1.578, 5.198], [7.606, 2.42, 7.935], [9.434, 7.773, 7.843], [8.337, 8.736, 5.524], [9.964, 7.277, 9.275], [4.711, 6.505, 7.173], [4.194, 3.838, 13.322], [7.852, 10.403, 7.439], [3.051, 3.075, 10.612], [9.651, 4.77, 6.069], [9.295, 4.494, 7.641], [0.665, 6.265, 8.979], [6.132, 10.405, 5.481], [3.072, 6.178, 5.239], [10.051, 4.629, 11.795], [4.128, 8.732, 5.709], [7.008, 7.414, 7.259], [8.808, 6.131, 5.734], [6.715, 4.896, 8.023], [2.352, 7.602, 7.305], [3.568, 7.095, 15.003], [8.712, 0.802, 5.083], [9.724, 10.215, 18.448], [2.51, 1.845, 7.394], [9.055, 0.8, 9.617], [7.434, 5.278, 11.737], [8.503, 2.019, 11.838], [8.583, 1.681, 23.843], [8.392, 6.825, 19.726], [3.436, 0.005, 19.721], [7.143, 3.618, 17.914], [1.549, 7.478, 18.422], [8.553, 3.432, 21.889], [1.879, 1.991, 19.671], [9.61, 7.454, 18.132], [0.898, 8.667, 23.917], [5.141, 8.718, 16.323], [3.611, 1.009, 17.867], [9.619, 5.175, 20.206], [4.707, 5.169, 22.373], [8.586, 8.674, 23.853], [8.55, 10.421, 21.897], [4.186, 6.53, 17.952], [5.827, 3.423, 22.077], [3.337, 1.674, 23.855], [8.556, 6.932, 21.888], [7.197, 1.664, 19.574], [0.583, 6.926, 22.088], [3.118, 3.496, 19.844], [4.495, 3.511, 18.337], [9.571, 2.977, 18.134], [3.339, 8.665, 23.843], [7.297, 6.923, 23.47], [4.464, 1.744, 20.29], [9.963, 5.178, 22.374], [7.524, 10.047, 17.328], [5.894, 1.443, 16.336], [7.292, 3.427, 23.469], [3.304, 6.903, 21.895], [5.789, 5.148, 18.484], [3.041, 6.749, 19.712], [9.963, 8.672, 22.386], [3.298, 10.426, 21.898], [3.298, 3.414, 21.89], [3.337, 5.16, 23.849], [9.964, 1.675, 22.382], [0.896, 1.676, 23.912], [0.894, 5.175, 23.907], [7.294, 10.425, 23.477], [0.326, 6.38, 16.823], [1.58, 10.008, 19.009], [0.575, 3.425, 22.091], [2.048, 10.421, 23.487], [6.148, 8.67, 23.901], [0.576, 10.422, 22.103], [8.461, 3.472, 19.766], [2.693, 0.815, 16.165], [6.142, 5.174, 23.899], [2.024, 5.351, 16.594], [8.584, 5.182, 23.84], [0.364, 1.429, 18.53], [5.569, 1.776, 18.284], [3.963, 8.576, 20.167], [5.376, 10.277, 18.92], [2.046, 6.917, 23.48], [6.204, 8.728, 17.96], [7.342, 8.67, 19.809], [4.706, 1.674, 22.379], [7.148, 5.107, 19.974], [6.144, 1.68, 23.902], [9.64, 1.639, 20.305], [4.541, 5.294, 20.203], [4.715, 8.669, 22.377], [8.243, 10.469, 19.82], [5.822, 10.424, 22.093], [1.176, 8.539, 12.864], [2.047, 3.421, 23.478], [5.829, 6.919, 22.078], [4.924, 4.863, 16.034], [1.014, 4.849, 12.679], [0.164, 7.835, 15.457], [5.858, 4.391, 14.331], [6.926, 6.806, 18.11], [2.815, 9.543, 15.378], [8.623, 1.911, 15.91], [9.583, 4.95, 16.548], [1.982, 5.076, 19.742], [6.422, 9.658, 13.233], [6.92, 8.346, 12.147], [8.481, 3.566, 16.599], [7.503, 10.089, 14.542], [0.302, 8.737, 18.839], [9.797, 10.295, 11.963], [1.542, 3.382, 13.386], [6.634, 2.803, 13.505], [3.595, 5.963, 16.326], [6.343, 0.496, 12.155], [6.2, 6.739, 11.568], [3.303, 2.145, 14.945], [9.479, 7.75, 12.881], [7.401, 0.662, 15.93], [0.748, 5.984, 13.951], [9.885, 8.538, 20.344], [7.397, 4.347, 15.399]]}, "structure_after_r2SCAN": {"cell_angstrom": [10.5, 10.5, 29.0], "elements": "Si Si Si O Si O Si O O O O Si Si Si Si O O Si O Si Si O O Si O Si O O Si O O Si O Si O Si Si O Si Si Si O O O O O O O O Si O O O O Si O O O O O O O O O O O O O O O O O O Hf Hf O O O O O O O O O Hf O O O O O O O O Hf O O O Hf O Hf O O Hf O Hf Hf Hf O O O Hf O O Hf Hf O O Hf O O Hf Hf O O O Hf Hf O O Hf Hf O Hf O O O O Hf Hf O O Hf O O Ge O Ta O O O O O Ge O Ge O Ge O O O Ge O Ta O O Ge O O O", "tags": "1011110001110111010111011010011010000100011100000101010010010000010101112111121121112221222121112212112211222222221122221121211112112121121212211111111111111111111111111", "positions_angstrom": [[3.443, 5.902, 10.924], [4.583, 10.281, 6.008], [2.821, 2.519, 13.548], [2.089, 5.416, 11.572], [10.244, 8.717, 11.954], [0.609, 1.669, 10.916], [7.96, 3.932, 8.394], [3.571, 0.845, 5.25], [2.392, 4.998, 7.512], [2.776, 1.286, 12.444], [6.049, 6.829, 9.645], [8.729, 5.025, 10.92], [2.43, 1.911, 5.767], [3.872, 8.459, 15.113], [4.611, 3.198, 10.276], [2.897, 0.695, 9.729], [4.439, 0.126, 7.611], [2.241, 1.589, 10.934], [9.932, 1.533, 7.266], [9.579, 1.079, 11.097], [6.809, 1.928, 12.19], [4.245, 6.971, 11.81], [4.771, 2.489, 8.789], [0.115, 7.421, 13.925], [5.877, 2.592, 11.039], [3.667, 1.329, 8.413], [3.15, 6.595, 9.525], [2.744, 3.464, 5.339], [8.448, 7.494, 6.565], [5.797, 5.793, 13.477], [4.575, 9.101, 13.793], [3.612, 7.319, 6.295], [0.53, 1.026, 16.776], [7.721, 10.218, 5.827], [0.664, 5.128, 5.646], [2.115, 6.365, 8.344], [6.062, 6.389, 8.034], [8.385, 3.814, 9.922], [2.249, 4.91, 5.887], [8.604, 1.15, 8.12], [9.87, 1.815, 5.663], [4.655, 4.804, 10.605], [10.424, 8.369, 10.374], [8.842, 6.381, 10.037], [9.361, 3.34, 5.325], [0.924, 1.578, 5.198], [7.606, 2.42, 7.935], [9.434, 7.773, 7.843], [8.337, 8.736, 5.524], [9.948, 7.26, 9.279], [4.711, 6.505, 7.173], [4.022, 3.592, 13.47], [7.852, 10.403, 7.439], [3.018, 3.0, 10.639], [9.651, 4.77, 6.069], [9.295, 4.494, 7.641], [0.664, 6.272, 8.972], [6.132, 10.405, 5.481], [3.072, 6.178, 5.239], [9.998, 4.571, 11.753], [4.128, 8.732, 5.709], [7.008, 7.414, 7.259], [8.808, 6.131, 5.734], [6.715, 4.896, 8.023], [2.352, 7.602, 7.305], [3.385, 6.906, 14.991], [8.712, 0.802, 5.083], [9.331, 9.947, 18.547], [2.51, 1.845, 7.394], [9.014, 0.761, 9.618], [7.41, 5.268, 11.777], [8.414, 1.926, 11.857], [8.128, 1.42, 23.951], [7.996, 6.572, 19.823], [3.024, -0.248, 19.828], [6.811, 3.405, 18.013], [1.177, 7.257, 18.507], [8.098, 3.171, 21.996], [1.479, 1.763, 19.754], [9.236, 7.188, 18.215], [0.443, 8.406, 24.024], [4.941, 8.491, 16.321], [3.195, 0.786, 17.948], [9.203, 4.916, 20.309], [4.252, 4.909, 22.48], [8.131, 8.413, 23.96], [8.095, 10.16, 22.004], [3.856, 6.366, 18.03], [5.372, 3.162, 22.184], [2.882, 1.413, 23.963], [8.101, 6.671, 21.995], [6.763, 1.407, 19.67], [0.128, 6.665, 22.195], [2.729, 3.253, 19.935], [4.133, 3.261, 18.438], [9.208, 2.738, 18.261], [2.883, 8.404, 23.951], [6.842, 6.662, 23.577], [4.047, 1.484, 20.387], [9.508, 4.917, 22.482], [7.111, 9.891, 17.509], [5.532, 1.251, 16.399], [6.836, 3.166, 23.577], [2.849, 6.642, 22.003], [5.419, 4.907, 18.563], [2.66, 6.501, 19.799], [9.508, 8.412, 22.494], [2.842, 10.166, 22.006], [2.843, 3.153, 21.997], [2.881, 4.9, 23.957], [9.508, 1.414, 22.489], [0.441, 1.415, 24.019], [0.438, 4.915, 24.015], [6.839, 10.164, 23.585], [0.012, 6.188, 16.891], [1.164, 9.76, 19.17], [0.12, 3.164, 22.198], [1.593, 10.16, 23.594], [5.692, 8.41, 24.008], [0.121, 10.162, 22.211], [8.047, 3.225, 19.872], [2.297, 0.576, 16.24], [5.687, 4.913, 24.006], [1.749, 5.243, 16.603], [8.128, 4.921, 23.947], [-0.027, 1.163, 18.64], [5.156, 1.503, 18.357], [3.548, 8.325, 20.303], [4.913, 9.989, 18.973], [1.591, 6.656, 23.587], [5.829, 8.47, 18.055], [6.944, 8.43, 19.902], [4.251, 1.414, 22.486], [6.732, 4.856, 20.082], [5.689, 1.419, 24.01], [9.216, 1.369, 20.402], [4.13, 5.053, 20.29], [4.259, 8.408, 22.484], [7.836, 10.23, 19.908], [5.367, 10.163, 22.2], [1.025, 8.471, 12.99], [1.592, 3.16, 23.585], [5.374, 6.659, 22.186], [4.673, 4.71, 16.124], [0.937, 4.764, 12.665], [-0.144, 7.622, 15.496], [5.666, 4.236, 14.404], [6.573, 6.556, 18.21], [2.557, 9.295, 15.501], [8.284, 1.702, 16.031], [9.369, 4.677, 16.629], [1.595, 4.834, 19.796], [6.182, 9.561, 13.325], [6.744, 8.261, 12.268], [8.187, 3.355, 16.732], [7.223, 9.898, 14.688], [-0.103, 8.481, 18.947], [9.718, 10.23, 11.986], [1.38, 3.263, 13.348], [6.549, 2.733, 13.543], [3.336, 5.819, 16.358], [6.226, 0.413, 12.26], [6.107, 6.654, 11.598], [2.896, 1.9, 15.007], [9.349, 7.64, 12.849], [7.059, 0.466, 16.069], [0.649, 5.889, 13.931], [9.476, 8.262, 20.448], [7.141, 4.195, 15.544]]}, "run_times": ["melt and quench of 2 cells with the learned potential PET-MAD, 64 runs (169 atoms): 2,138 to 6,758 s each on 4 vCPUs (AMD EPYC, Intel Xeon).", "r²SCAN relaxation, 127 runs (169 atoms): 109 to 902 s each on 16 vCPUs (AMD EPYC, Intel Xeon).", "HSE06 single point, 4 runs (169 atoms): 449 to 876 s each on 16 vCPUs (AMD EPYC, Intel Xeon)."]}